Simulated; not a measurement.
{"series": "A radical breaks one of a surface atom's bonds (the etchant: H; the surface: amorphous Si₃N₄ with 4.3 F and 4.3 NH per nm²; the site: 1; the bond: to *N (a back bond); the atom's end groups: F₃; the atom's bonds to the solid: 1; the earlier steps: 2 × HF)", "what_changes": "the atom that the radical attacks", "about": "These values are gathered from the members' own records, and the series may have further members that aren't given here. A pair of members is compared in the methods that have both. The methods disagree on it if two put it in opposite orders, each by more than any stated margin, and it's otherwise too close to tell if one is within that margin. Signs are counted likewise. A percentage is null where the mean size is within the margin. Agreement between methods doesn't show that they're right.", "quantities": [{"quantity": "the largest rise on the whole way from the reactants to the products, any desorption included, in eV", "methods_and_checks": ["Plane-wave PAW DFT on slabs in VASP 6.6.1, with no zero-point terms. A learned potential proposed the structures, r²SCAN+rVV10 converged them, and any other method is a single point on those. For five abstractions of H from silanes and germane by H or Br atoms in the gas, whose measured activation energies are 0.03 to 0.22 eV, r²SCAN+rVV10 and HSE06-D3(BJ) gave no barrier, and CCSD(T) on r²SCAN+rVV10's paths was 67% too low, so all missed our mark. The highest step of one atom's removal didn't predict the measured activation energies of eight whole etches of Si and SiO₂, and missed our mark. Three of those, all by halogens or their atoms, had a stage for which no path to a stable product was found, and the other five were off by 0.8 eV on average (about 80%). These checks, and any counts of repeated searches, are from calculations in our DFT code, another code. The quickest 26 of 28 steps that were searched afresh in both codes had the same sort of outcome, though in one a search found only a part of the path. Their r²SCAN+rVV10 barriers and other energies differed by a mean 0.018 eV (under 2%), and by at most 0.05 eV but for two reaction energies (0.13 and 0.28 eV), whose searches probably found different products. The other 2 weren't compared. RPBE has no dispersion term, so can put a state that dispersion binds, as it does a large adsorbed molecule, far too high. The methods' agreement is therefore also counted without it."]}, {"quantity": "the adsorption energy, in eV", "methods_and_checks": ["Plane-wave PAW DFT on slabs in VASP 6.6.1, with no zero-point terms. A learned potential proposed the structures, r²SCAN+rVV10 converged them, and any other method is a single point on those. For five abstractions of H from silanes and germane by H or Br atoms in the gas, whose measured activation energies are 0.03 to 0.22 eV, r²SCAN+rVV10 and HSE06-D3(BJ) gave no barrier, and CCSD(T) on r²SCAN+rVV10's paths was 67% too low, so all missed our mark. The highest step of one atom's removal didn't predict the measured activation energies of eight whole etches of Si and SiO₂, and missed our mark. Three of those, all by halogens or their atoms, had a stage for which no path to a stable product was found, and the other five were off by 0.8 eV on average (about 80%). These checks, and any counts of repeated searches, are from calculations in our DFT code, another code. The quickest 26 of 28 steps that were searched afresh in both codes had the same sort of outcome, though in one a search found only a part of the path. Their r²SCAN+rVV10 barriers and other energies differed by a mean 0.018 eV (under 2%), and by at most 0.05 eV but for two reaction energies (0.13 and 0.28 eV), whose searches probably found different products. The other 2 weren't compared. RPBE has no dispersion term, so can put a state that dispersion binds, as it does a large adsorbed molecule, far too high. The methods' agreement is therefore also counted without it."]}, {"quantity": "the reaction energy, in eV", "methods_and_checks": ["Plane-wave PAW DFT on slabs in VASP 6.6.1, with no zero-point terms. A learned potential proposed the structures, r²SCAN+rVV10 converged them, and any other method is a single point on those. For five abstractions of H from silanes and germane by H or Br atoms in the gas, whose measured activation energies are 0.03 to 0.22 eV, r²SCAN+rVV10 and HSE06-D3(BJ) gave no barrier, and CCSD(T) on r²SCAN+rVV10's paths was 67% too low, so all missed our mark. The highest step of one atom's removal didn't predict the measured activation energies of eight whole etches of Si and SiO₂, and missed our mark. Three of those, all by halogens or their atoms, had a stage for which no path to a stable product was found, and the other five were off by 0.8 eV on average (about 80%). These checks, and any counts of repeated searches, are from calculations in our DFT code, another code. The quickest 26 of 28 steps that were searched afresh in both codes had the same sort of outcome, though in one a search found only a part of the path. Their r²SCAN+rVV10 barriers and other energies differed by a mean 0.018 eV (under 2%), and by at most 0.05 eV but for two reaction energies (0.13 and 0.28 eV), whose searches probably found different products. The other 2 weren't compared. RPBE has no dispersion term, so can put a state that dispersion binds, as it does a large adsorbed molecule, far too high. The methods' agreement is therefore also counted without it."], "members": [{"member": "its neighbour", "note": "Its own record lists a doubt.", "r²SCAN+rVV10": 0.56, "HSE06-D3(BJ)": 0.64, "rev-vdW-DF2": 0.28, "RPBE": -0.16}, {"member": "the reacting one", "note": "Its own record lists a doubt. ", "r²SCAN+rVV10": 1.09, "HSE06-D3(BJ)": 1.31, "rev-vdW-DF2": 0.81, "RPBE": 0.26}], "agreement": {"margin": 0.03, "all methods but RPBE": {"on_each_member's_sign": {"agree": 2, "disagree": 0}, "on_each_pair's_order": {"agree": 1, "disagree": 0}}, "all methods": {"on_each_member's_sign": {"agree": 1, "disagree": 1}, "on_each_pair's_order": {"agree": 1, "disagree": 0}}, "HSE06-D3(BJ) against r²SCAN+rVV10": {"on_each_member's_sign": {"agree": 2, "disagree": 0}, "on_each_pair's_order": {"agree": 1, "disagree": 0}, "mean_difference": 0.15, "mean_absolute_difference_as_percent_of_the_mean_size": 18.2, "mean_absolute_difference_in_changes_between_members_as_percent_of_their_mean_size": 26.4}, "rev-vdW-DF2 against r²SCAN+rVV10": {"on_each_member's_sign": {"agree": 2, "disagree": 0}, "on_each_pair's_order": {"agree": 1, "disagree": 0}, "mean_difference": -0.28, "mean_absolute_difference_as_percent_of_the_mean_size": 33.9, "mean_absolute_difference_in_changes_between_members_as_percent_of_their_mean_size": 0.0}, "RPBE against r²SCAN+rVV10": {"on_each_member's_sign": {"agree": 1, "disagree": 1}, "on_each_pair's_order": {"agree": 1, "disagree": 0}, "mean_difference": -0.775, "mean_absolute_difference_as_percent_of_the_mean_size": 93.9, "mean_absolute_difference_in_changes_between_members_as_percent_of_their_mean_size": 20.8}}}]}